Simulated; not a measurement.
{"material": "amorphous Fe₆₉B₃₁", "nominal_atomic_percent": {"B": 31.0, "Fe": 69.0}, "how_its_cells_were_made": "The learned potential PET-OMat-S 1.0 cooled 4 melts of about 100 atoms (starting temperature 2500 to 2600 K) at 69 to 72 K/ps, with its pressure corrected to DFT's, to 45% of their starting temperature, and then to 300 K in a few ps. VASP, in r²SCAN at one k-point, with collinear spin from a ferromagnetic start, then relaxed each glass's atoms and volume at 0 K. So fast a quench leaves more disorder than a real glass has, and the composition may really crystallise or unmix.", "cell": "Number 3 of 4. One cell's values scatter about the glass's.", "atoms_in_the_cell": {"B": 30, "Fe": 67}, "structure": {"method": "A learned potential's quench, relaxed in r²SCAN by VASP.", "cubic_cell_side_angstrom": 9.816, "positions_angstrom": {"B": [[2.25, 9.18, 6.64], [5.12, 5.84, 5.41], [7.01, 5.45, 9.38], [4.5, 7.38, 2.5], [3.86, 8.91, 3.14], [0.21, 9.44, 1.71], [6.91, 8.2, 9.41], [4.83, 3.57, 7.48], [1.59, 1.84, 9.39], [8.4, 5.54, 2.8], [8.61, 5.1, 6.28], [1.06, 6.63, 4.56], [1.69, 2.2, 2.6], [4.41, 0.76, 0.07], [0.44, 4.65, 7.14], [1.74, 4.04, 3.26], [9.76, 2.39, 5.1], [8.12, 1.25, 9.73], [7.67, 1.54, 7.88], [4.14, 2.04, 4.47], [8.64, 8.32, 6.24], [0.51, 5.56, 0.34], [7.28, 8.26, 1.35], [6.34, 1.14, 2.68], [8.56, 3.73, 4.87], [1.8, 2.2, 7.71], [3.99, 6.75, 9.27], [3.7, 3.81, 0.84], [0.26, 7.01, 8.98], [7.82, 3.82, 3.14]], "Fe": [[8.42, 6.6, 0.81], [3.99, 5.65, 7.2], [0.62, 3.54, 8.89], [4.99, 4.78, 9.34], [3.62, 8.74, 1.02], [5.83, 2.99, 3.47], [2.05, 5.54, 8.75], [1.2, 1.08, 6.23], [0.37, 8.87, 7.63], [2.86, 5.32, 4.51], [8.16, 0.15, 2.28], [3.77, 1.88, 6.52], [5.7, 0.59, 4.87], [6.61, 7.34, 5.92], [2.91, 1.71, 1.0], [1.23, 7.5, 0.97], [6.96, 7.0, 3.04], [8.77, 6.65, 4.81], [9.76, 3.19, 3.15], [5.44, 1.51, 8.23], [8.82, 8.98, 0.04], [5.83, 6.91, 8.14], [1.41, 9.63, 0.09], [3.63, 3.47, 2.82], [3.38, 5.85, 1.4], [8.91, 5.2, 8.51], [7.67, 8.99, 4.46], [7.61, 2.36, 1.65], [4.64, 3.87, 5.4], [8.17, 7.27, 7.98], [9.49, 7.87, 2.89], [8.93, 4.23, 1.11], [6.62, 4.88, 7.19], [8.67, 0.69, 6.12], [2.92, 0.5, 8.31], [0.16, 1.66, 1.12], [0.6, 4.61, 5.07], [5.83, 8.98, 2.65], [0.72, 5.7, 2.6], [3.34, 3.03, 8.8], [2.29, 3.95, 6.69], [0.49, 6.64, 6.74], [6.5, 2.52, 6.32], [6.58, 4.76, 1.66], [2.45, 7.44, 3.23], [7.28, 3.23, 9.1], [7.0, 9.36, 7.51], [2.67, 7.3, 5.89], [9.68, 1.26, 8.41], [6.96, 4.95, 4.66], [4.28, 1.03, 2.72], [0.67, 8.65, 5.09], [7.83, 1.86, 4.18], [8.88, 3.08, 6.86], [3.03, 0.02, 4.78], [0.17, 0.77, 3.71], [2.13, 2.48, 4.58], [4.73, 7.67, 4.58], [2.0, 9.76, 2.55], [6.38, 0.26, 0.58], [4.92, 8.85, 8.92], [5.65, 6.94, 0.82], [4.93, 5.53, 3.29], [5.31, 2.52, 0.92], [2.49, 7.84, 8.38], [1.66, 3.85, 1.17], [4.44, 8.99, 6.64]]}}, "density": {"method": "The volume that VASP's r²SCAN gave after the learned potential's quench.", "known_error": "Against 31 measured amorphous metals it was 3% high on average, and its root-mean-square error in a change was 9%.", "g_per_cm3": 7.14}}